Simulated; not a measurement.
{"formula": "CeIn3Br6", "space_group": "P2_1/c", "property": "relaxed structure and formation energy", "method": {"name": "r²SCAN+U (U = 1 eV on Ce)", "program": "dft", "known_error": "On oxides and halides of Ce and uranium in our tests, it missed measured formation enthalpies by 0.04 eV per atom on average."}, "notes": ["A learned potential took the relaxation's first steps, and DFT finished it. No distortion of lower symmetry was looked for, except any that an order of spins or orbitals brings, so the crystal may be unstable against one.", "The hull is built from a list of measured and predicted phases of these elements, in the same method. Most of those were relaxed by a learned potential and then loosely by DFT, which in a few left the potential's cell as it was.", "The energies of the metals with a U, and of O₂, F₂ and Cl₂, each have a shift that is fitted to measured formation enthalpies.", "A label such as In1 counts that element's sites, in the structure's order.", "Our list of phases has no other structure of this formula, so none was compared.", "The electrons with a U may settle in several states, and this is the lowest that a search found in this cell. The moment on Ce is the spin alone, without the orbital moment, which opposes the spin and is usually larger.", "In our tests on UO₂, CeO₂ and CeF₃, the gap in r²SCAN+U was about 1 to 3 eV too narrow (against the measured gaps in Chen and Kaltsoyannis, J. Phys. Chem. C 126, 11426, 2022; Lukens et al., Chemical Science, 2023; and Itoh et al., Journal of Luminescence, 2009).", "r²SCAN+U can choose the wrong magnetic order, or give one to a crystal that really has none."], "caution": "Some of these results are doubtful; see the notes after them.", "structure": {"cell": {"a": 7.631, "b": 8.746, "c": 12.91, "beta": 120.7}, "sites": [["Ce", "2a", 0, 0, 0], ["In", "2d", 0.5, 0, 0.5], ["In", "4e", 0.3036, 0.0843, 0.7695], ["Br", "4e", 0.0818, 0.0684, 0.2426], ["Br", "4e", 0.2375, 0.7185, 0.0831], ["Br", "4e", 0.3691, 0.1607, 0.0446]], "relaxed_in": "r²SCAN+U (U = 1 eV on Ce)", "before_relaxation": {"source": "a calculated one from the Alexandria database", "space_group": "P2_1/c", "cell": {"a": 7.81, "b": 8.718, "c": 13.377, "beta": 121.79}, "sites": [["Ce", "2a", 0, 0, 0], ["In", "2d", 0.5, 0, 0.5], ["In", "4e", 0.3023, 0.0801, 0.7774], ["Br", "4e", 0.0908, 0.0686, 0.2376], ["Br", "4e", 0.2495, 0.7231, 0.086], ["Br", "4e", 0.3591, 0.1657, 0.0426]]}}, "values": {"formation_energy_eV_per_atom": -1.333, "energy_above_hull_meV_per_atom": 35, "band_gap_eV": 2.12, "gap_is_direct": true, "least_direct_gap_eV": 2.12, "density_g_per_cm3": 4.32, "volume_Å3_per_atom": 37.04, "magnetic_order": "ferromagnetic", "kind_of_order_is_decided_in_this_method": false, "net_moment_μB_per_formula_unit": 1.0, "dimensions_of_bonding": 3, "is_polar": false, "nearest_neighbours_Å": {"Ce–Br": 2.92, "In–Br": 3.16}, "neighbours": {"Ce": "6 Br (2 at 2.92 and 4 at 2.93 Å) [CeBr₆ octahedron]", "In1": "6 Br (2 at 3.27, 2 at 3.28 and 2 at 3.32 Å) [InBr₆ octahedron, angles 78 to 102°]", "In2": "6 Br at 3.16 to 3.47 Å [1 more Br at 3.89 Å]", "Br1": "1 Ce at 2.93 Å and 3 In (1 at 3.16, 1 at 3.28 and 1 at 3.41 Å)", "Br2": "1 Ce at 2.92 Å and 3 In (1 at 3.32, 1 at 3.44 and 1 at 3.47 Å)", "Br3": "1 Ce at 2.93 Å and 3 In (1 at 3.24, 1 at 3.27 and 1 at 3.39 Å)"}, "lowest_mixture_of_other_formulas": [{"formula": "CeIn2Br5", "space_group": "Pnma", "share_of_atoms": 0.8, "formation_energy_eV_per_atom": -1.519, "structure_is_from": "Alexandria"}, {"formula": "InBr", "space_group": "Cmcm", "share_of_atoms": 0.2, "formation_energy_eV_per_atom": -0.765, "structure_is_from": "the Materials Project"}], "energy_above_that_mixture_meV_per_atom": 35}, "notes_on_the_results": {"notes": ["Through its 6 Br, Ce shares edges with 4 In, and corners with 10 In. Through its 6 Br, In1 shares faces with 2 In, and corners with 6 Ce and 6 In (In–Br–In 83 to 123°). Through its 6 Br, In2 shares a face with 1 In, edges with 2 Ce and 1 In, and corners with 2 Ce and 7 In (In–Br–In 83 to 142°).", "The formation energy is relative to Ce's fitted energy, tetragonal In and solid Br₂.", "The magnetic order is undecided, since the lowest states are too close to rank with confidence. The spins lie 7.6 Å or more apart and hardly couple, so they would be paramagnetic at all but the lowest temperatures.", "Occupations of the f shells' natural orbitals, out of 1 for each spin, with U = 1 eV on Ce: Ce, majority 1.00, 0.04 × 2, 0.03, 0.01 × 3 and minority 0.02 × 3, 0.01 × 3, 0.00.", "The band gap is direct, at Γ. Both edges of the gap belong to the majority spin. The conduction bands are as low at the zone-boundary point k = (0.5, 0.5, −0.5), to within 0.01 eV. Here k is in the reciprocal axes of the conventional cell."]}, "run_times": {"relaxation_and_ground_state": ["The learned potential PET-MAD, first guess at the structure, which DFT may not use (20 atoms): 16 s on 4 vCPUs (Intel Xeon).", "r²SCAN+U single point, 7 runs (20 atoms): from 25 s (8 k-points, spin-polarised, light settings) to 18 min (12 k-points, spin-polarised) on 4 vCPUs, summing to 26 min.", "r²SCAN+U single point, 7 runs (spin-polarised, light settings): from 16 s (20 atoms, 18 k-points) to 44 s (40 atoms, 8 k-points) on 16 vCPUs, summing to 3.4 min.", "r²SCAN+U search for the lowest filling of the orbitals, 2 runs (20 atoms, 4 k-points, spin-polarised, light settings): 80 s to 8.6 min each on 4 vCPUs (Intel Xeon).", "r²SCAN+U relaxation, 3 runs (20 atoms, spin-polarised): from 2.5 min (60 k-points, 2 steps) to 4.4 min (12 k-points, 10 steps) on 16 vCPUs (Intel Xeon), summing to 11 min.", "r²SCAN+U single point with band energies, 2 runs (20 atoms, 60 k-points, spin-polarised): 2.0 min (bands at 61 k-points) and 2.2 min (bands at 23 k-points) on 16 vCPUs (Intel Xeon).", "Together these used 7.4 vCPU-hours."]}}